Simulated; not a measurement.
{"fragment": "H", "formula": "H", "covered_by": "Pt*, 28 in the cell, or 17.7 a nm²", "face": "PtSi(011)", "about": "Part of a network of reactions for the thermal atomic layer deposition of PtSi on itself. The slab was cut from the crystal at rev-vdW-DF2's lattice (a = 5.657, b = 3.626, c = 5.967 Å), and is 8.2 Å thick, with its lowest 50% of atoms held and Si outermost. In rev-vdW-DF2 it had the lowest surface energy of 37 endings of 9 low-index faces that aren't polar, each in its smallest cell, at chemical potentials midway between those of the film's equilibria with its two neighbouring solids. In rev-vdW-DF2's tests of this slab with Cl, CO and an adatom, a finer k-mesh than the energies' moved an energy of adsorption by up to 0.02 eV (1.4%), and more held layers by 0.11 eV (9.7%), where the percentages are of those energies' mean size.", "method": "Plane-wave PAW DFT in our DFT code. rev-vdW-DF2 made the structures and vibrations, from starts that learned potentials proposed, and r²SCAN+rVV10, optB88-vdW and RPBE are single points on those structures. optB88-vdW is close kin to rev-vdW-DF2, so their agreement shows little. RPBE has no dispersion, so it binds large fragments too weakly, to the slab and to each other. A star marks what is adsorbed. Energies are electronic, with no zero-point energy unless they say so. PET-MAD ran with D3 dispersion. The slab is Pt48Si48, with its lowest 48 atoms held, in a cell of 1.58 nm² by 25 Å, with a dipole correction. Its k-mesh is 2×2 shifted for structures and 2×2 shifted for energies, which are extrapolated from a Gaussian smearing of 0.2 eV. Each energy had a search for lower electronic states. rev-vdW-DF2's also tested for a magnet, and the other methods have spin only where it found one. In a bond or a structure the slab's atoms are marked (s) and the layer's (l), and z is from the slab's highest atom under the layer alone. Atoms count as bonded within 1.22 times the sum of their covalent radii plus 0.1 Å, and hollows of different stacking aren't told apart. Wavenumbers are with the slab held still, so by the reduced mass the stretch of a bond to one of its atoms is too low, by up to about half where that atom is much the lighter. The layer is held still too, so the stretch of a heavy atom's bond to one of its light atoms can be several times too low. The layer serves as the surface. Its atoms stay near their places in the lowest arrangement found in which all touch the slab, and none of the slab's moves by over about 1.8 Å. Each energy is taken against that layer alone. Whatever the equation names is added to the whole layer. Whether such a layer would form, or last at a process's temperature, isn't tested here.", "the_layer_alone_in_rev-vdW-DF2": {"copies_by_their_bonds": {"Pt to 1 Si": 14, "Pt to 1 Pt and 2 Si": 4, "Pt to 2 Pt and 1 Si": 4, "Pt to 1 Pt and 1 Si": 4, "Pt to 3 Pt and 2 Si": 2}, "contacts_of_bonding_length_between_copies": {"Pt–Pt": 84}, "it_rebuilds_the_face": "It moves atoms of the slab by up to about 1.1 Å."}, "known_errors": ["Against 9 binding energies of H, O and small molecules on Ru, Rh and Ir, derived from measurements, the mean absolute error was 0.33 eV (29% of the mean size) in rev-vdW-DF2, 0.49 (43%) in r²SCAN+rVV10, 0.33 (29%) in optB88-vdW and 0.29 (25%) in RPBE. In rev-vdW-DF2, all of them were too strong. RPBE's error is mostly that of NH₃ and two alkanes, which it binds too weakly or not at all. In rev-vdW-DF2, 7 differences between them of over 0.2 eV (0.61 on average) were 25% off, and 100% had the right sign. So rev-vdW-DF2 missed our pass mark (0.2 eV and 25%, with differences under 50% off and 85% right in sign). Trends between faces are barely tested. No measured case had a halogen, a precursor or a large ligand, or was on Mo or a compound.", "That check is of clean faces. Among spectators only two values were checked, water's binding among O on Ru and CO's barrier to burning among O on Rh (with 0.44 of a layer, against the measured 0.5), and the mean absolute error was 0.18 eV (20% of the mean size) in rev-vdW-DF2, 0.33 (37%) in r²SCAN+rVV10, 0.18 (21%) in optB88-vdW and 0.27 (30%) in RPBE. These are too few for a pass.", "A lower arrangement may exist. A fragment that is no step's reactant has seldom had such a start.", "Of 161 random states and tops on covered faces, a search twice as long from another seed found one lower by over 0.1 eV for 29 (18%), by 1.12 eV at most, and only a higher one for 25. It found one for 1 of the 2 that had none.", "In 14 random cases with no spin in the narrower cells, VASP's r²SCAN+rVV10 gave the saddles' heights over their two ends within 0.008 eV of this program's on average (1.0% of their mean size), and 0.04 eV at worst."], "search": "The learned potential PET-MAD relaxed 32 starts. Another learned potential relaxed the lowest again, with more starts. DFT relaxed 4 of the proposed structures.", "reaction": "0.5 H2(g) → H*", "its_energy_eV": {"covered": {"rev-vdW-DF2": -0.4, "r²SCAN+rVV10": -0.45, "optB88-vdW": -0.37, "RPBE": -0.32, "range": "0.13 eV, 34% of their mean size (0.08 eV without RPBE)", "signs": "agree"}, "clean": {"rev-vdW-DF2": -0.64, "r²SCAN+rVV10": -0.82, "optB88-vdW": -0.64, "RPBE": -0.59}}, "rise_from_the_clean_face_eV": {"rev-vdW-DF2": 0.24, "r²SCAN+rVV10": 0.37, "optB88-vdW": 0.27, "RPBE": 0.28, "range": "0.13 eV, 45% of their mean size (0.13 eV without RPBE)", "signs": "agree"}, "in_rev-vdW-DF2": {"bonded": "H to 2 Pt", "bonded_on_the_clean_face": "H to 1 Si", "bonds_to_the_slab_Å": {"H1–Pt(l)": [1.74, 1.77]}, "bader_charge_e": -0.06, "work_function_eV": {"the_layer_alone": 5.58, "with_it": 5.58}, "wavenumbers_cm-1": "371 1005 1397", "structure_Å": "H1 0.00 0.00 3.06; Pt(l) 0.66 -1.41 2.23; Pt(l) 0.15 1.25 1.86"}, "run_times": ["a search for a fragment's layers with the learned potential PET-MAD (128 atoms): 9,086 s on 16 vCPUs (AMD EPYC).", "anneals by molecular dynamics, and relaxations with a learned potential, and not DFT (124 atoms): 121 s on one shared H100.", "relaxations with a learned potential, and not DFT, 2 runs (124 to 125 atoms): 1 to 4 s each on one shared H100.", "rev-vdW-DF2 relaxation of a slab in our DFT code, 8 runs (124 to 125 atoms): 234 to 484 s each on 16 vCPUs (AMD EPYC).", "rev-vdW-DF2 single point on a slab in our DFT code, with a search for lower electronic states, 3 runs (124 to 125 atoms): 41 to 934 s each on 16 vCPUs (AMD EPYC, Intel Xeon).", "a search for a fragment's poses with the learned potential PET-MAD (125 atoms): 106 s on 16 vCPUs (Intel Xeon).", "r²SCAN+rVV10 single point on a slab in our DFT code, with a search for lower electronic states, 2 runs (124 to 125 atoms): 256 to 319 s each on 16 vCPUs (AMD EPYC).", "optB88-vdW single point on a slab in our DFT code, with a search for lower electronic states, 2 runs (124 to 125 atoms): 59 to 80 s each on 16 vCPUs (AMD EPYC).", "RPBE single point on a slab in our DFT code, with a search for lower electronic states, 2 runs (124 to 125 atoms): 43 to 65 s each on 16 vCPUs (AMD EPYC).", "rev-vdW-DF2 force constants of an adsorbate by finite differences in our DFT code (125 atoms): 163 s on 16 vCPUs (AMD EPYC)."]}